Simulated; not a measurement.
{"formula": "AgAlS2", "space_group": "I-42d", "property": "spontaneous polarisation and its reversal", "method": {"name": "the symmetry of the structure as r²SCAN relaxed it, within 0.03 Å", "program": "dft", "known_error": "A shallow polar well can be lost in this method, as that of SbSI, a real ferroelectric, was in our tests."}, "notes": ["The remaining notes are on the crystal's structure and ground state.", "r²SCAN puts Cu's and Ag's filled d levels too high, so such a compound's gap is typically 0.6 to 1.1 eV too narrow, and can close."], "values": {"spontaneous_polarisation_μC_per_cm2": 0}, "structure": {"cell": {"a": 5.73, "c": 10.345}, "sites": [["Ag", "4a", 0, 0, 0], ["Al", "4b", 0, 0, 0.5], ["S", "8d", 0.2952, 0.25, 0.125]], "relaxed_in": "r²SCAN", "starting_structure": "a calculated one from the Open Quantum Materials Database"}, "ground_state": {"method": "r²SCAN", "program": "dft", "energy_above_hull_meV_per_atom": 0, "magnetic_order": "none"}, "notes_on_the_results": {"notes": ["The polar starting structure relaxes into one that isn't polar, and so has nothing to reverse.", "The remaining notes are on the crystal's structure and ground state.", "The crystal's relaxation began in space group Cc with 8 atoms in the primitive cell, and ended within 0.03 Å of the higher symmetry of space group I-42d."]}}